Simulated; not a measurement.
{"formula": "Ga3AlSb4", "space_group": "P-43m", "property": "Bader charges", "method": {"name": "r²SCAN+rVV10, with Bader's analysis of the density", "program": "our DFT code", "known_error": "In our tests on over 100 crystals, our DFT code's and VASP's mean charges of an element differed by 0.01 e in the median, and by about 0.3 e at most, in perchlorates, where our DFT code's match a calculation with all the electrons."}, "notes": ["A Bader charge is not an oxidation state: in a salt it's usually smaller, and in an alloy it also counts how the atoms share the space.", "Our own script averages the atoms' charges, and gives any maximum of the density on a bond between two like atoms of a non-metal or metalloid to those atoms.", "The values leave out spin–orbit coupling.", "The remaining notes are on the crystal's structure and ground state.", "Without spin–orbit coupling, a narrow gap in r²SCAN+rVV10 of a compound of Sb, Te, Hg or Tl can be too wide as well as too narrow.", "With spin–orbit coupling a gap in r²SCAN+rVV10 is usually too narrow, so it needn't be nearer the real one than the gap without."], "values": {"mean_charges_e": {"Ga": 0.38, "Al": 1.8, "Sb": -0.74}, "mean_basin_volumes_Å3": {"Ga": 20.6, "Al": 10.1, "Sb": 39.3}}, "structure": {"cell": {"a": 6.119}, "sites": [["Ga", "3c", 0, 0.5, 0.5], ["Al", "1a", 0, 0, 0], ["Sb", "4e", 0.2507, 0.2507, 0.2507]], "relaxed_in": "r²SCAN+rVV10", "starting_structure": "an ordered model of a disordered alloy, made by putting other elements into a structure from the Materials Project or the Crystallography Open Database and relaxing it with the learned potential PET-OMat"}, "ground_state": {"method": "r²SCAN+rVV10", "program": "our DFT code", "energy_above_hull_meV_per_atom": 2, "magnetic_order": "none"}, "run_times": {"this_property": ["Our DFT code, r²SCAN+rVV10 single point with Bader charges (8 atoms, 256 k-points): 19 s on 4 vCPUs (AMD EPYC)."]}}